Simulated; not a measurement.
{"formula": "Cu2ZnSiS4", "space_group": "Pc", "property": "point defect", "of": {"defect": "Zn on Si's site"}, "method": {"name": "HSE06 supercell at one k-point, with the atoms held where r²SCAN left them after a search in PBEsol, and corrected for its size", "program": "VASP 6.6.1, with our DFT code for the band gap and the permittivities, and pydefect 0.10.1 for the correction", "known_error": "This sort of defect wasn't checked systematically, but donors' levels deeper than 0.1 eV were 0.3 eV from measured ones on average, and anion vacancies' 0.5 eV."}, "notes": ["Charges from +2 to −2 were calculated, in a supercell of 64 atoms whose images lie 11.5 Å apart. There, at one mean-value k-point, away from Γ, VASP relaxed twelve defect structures with PBEsol, and then, with r²SCAN, the best at each charge that the defect held. A relaxation stops, often at its first step in the second functional, once it is predicted to gain under 4 meV more in the first or 8 meV in the second, and that gain is counted. One that runs out of steps may have up to 50 meV left. The size correction (after Kumagai and Oba) uses a static permittivity of 8.5 to 9.0 by axis.", "Each charge's spin was chosen in PBEsol, at a k-point that splits degenerate levels, so a higher one may be the true one. Only the nearest neighbours are listed, so longer bonds may be left out.", "The remaining notes are on the crystal's structure and ground state.", "r²SCAN puts Cu's and Ag's filled d levels too high, so such a compound's gap is typically 0.6 to 1.1 eV too narrow, and can close."], "caution": "Some of these results are doubtful; see the notes after them.", "values": {"host_band_gap_eV": 3.05, "stable_charges": [0, -1, -2], "transition_levels": [{"charges": "0/-1", "above_valence_band_eV": null, "below_conduction_band_eV": null}, {"charges": "-1/-2", "above_valence_band_eV": null, "below_conduction_band_eV": null}]}, "structure": {"cell": {"a": 6.112, "b": 6.368, "c": 9.575, "beta": 129.64}, "sites": [["Cu", "2a", 0, 0.1542, 0], ["Cu", "2a", 0.2458, 0.329, 0.7508], ["Zn", "2a", 0.747, 0.3254, 0.2467], ["Si", "2a", 0.5033, 0.1732, 0.499], ["S", "2a", 0.1566, 0.175, 0.5034], ["S", "2a", 0.3762, 0.3297, 0.2586], ["S", "2a", 0.6209, 0.1424, 0.9947], ["S", "2a", 0.8625, 0.3263, 0.7397]], "relaxed_in": "r²SCAN", "starting_structure": "a calculated one from the Materials Project"}, "ground_state": {"method": "r²SCAN", "program": "our DFT code", "energy_above_hull_meV_per_atom": 0, "magnetic_order": "none"}, "notes_on_the_results": {"notes": ["VASP then ran HSE06 on four of the defect's structures and on the perfect cell, with the atoms held. Those are the states that were stable in r²SCAN or might become so, and the hybrid hasn't tested any other charge. The valence-band top is the perfect cell's highest level, moved by r²SCAN's step from its k-point to the true top, and the gap of 3.1 eV is HSE06's by our DFT code.", "A carrier is widely spread in the hybrid. In so small a cell its exchange with itself and the size correction then make its level too deep, so that isn't settled. In our tests such acceptors came out 0.15 to 0.35 eV deeper than measured.", "A charge of +1 isn't counted, since its last carriers are probably the band's own, which only so small a cell holds near the defect.", "As the Fermi level rises through the gap, the defect's charge seems to go from +1 to 0, then −1, then −2. (+1/0) isn't settled, and came out 0.05 eV above the valence-band top and 3.00 eV below the conduction-band bottom. (0/−1) isn't settled, and came out 0.49 eV above the valence-band top and 2.56 eV below the conduction-band bottom. (−1/−2) isn't settled, and came out 0.93 eV above the valence-band top and 2.12 eV below the conduction-band bottom.", "Counting from the valence-band top, the study from r²SCAN's energies, in the same gap, has (0/−1) at 0.28 eV; (−1/−2) at 0.69 eV. Not all of that study's levels are settled.", "At a charge of −2, it has 4 S at 2.30 Å, where Si had 4 S at 2.15 Å. At a charge of −1, with one unpaired electron, it has 4 S at 2.29 Å, where Si had 4 S at 2.15 Å. At a charge of 0, with two unpaired electrons, it has 4 S at 2.27 to 2.31 Å, where Si had 4 S at 2.15 Å. At a charge of +1, with one unpaired electron, it has 4 S at 2.27 to 2.31 Å, where Si had 4 S at 2.15 Å.", "At a charge of +1 and 0 a carrier has a wide orbital, which in so small a cell gains up to 0.11 eV too much by exchange with itself, so it may be bound that much less.", "HSE06 often makes so wide a gap too narrow, by a few tenths of an eV or, in the widest, by over 2 eV, so levels may lie further from one edge or both than is given, and one just inside the true gap may be missed."]}, "run_times": {"this_property": ["Our DFT code, r²SCAN single point (16 atoms, 36 k-points): 18 s on 4 vCPUs (Intel Xeon Platinum 8488C).", "Our DFT code, HSE06 single point with band energies (16 atoms, 36 k-points, bands at 3 k-points): 1.7 min on 16 vCPUs (AMD EPYC).", "Our DFT code, r²SCAN single point with band energies (16 atoms, 64 k-points, bands at 4 k-points): 24 s on 4 vCPUs (AMD EPYC).", "Our DFT code, r²SCAN DFPT Γ-point phonons, permittivity and Born charges with their ground state (16 atoms, 54 k-points, further k-points of its own for the field's response): 7.7 min on 4 vCPUs (Intel Xeon Platinum 8259CL).", "pydefect, finite-size charge corrections, 16 runs: 2 to 5 s each on 4 vCPUs, summing to 37 s.", "Its runs, timed or not, include those on the perfect crystal, and the semilocal search for the defect's structures."]}}